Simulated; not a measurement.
{"formula": "Rb3NaBe2H8", "space_group": "P-3m1", "property": "band gap", "method": {"name": "HSE06, without phonons or spin–orbit coupling, but for the values that name the coupling", "program": "dft", "known_error": "In our tests on crystals other than halides to which it gave 4 to 6 eV, HSE06 missed 14 measured band gaps by 0.4 eV on average, nearly always too narrow, and 28 edges of absorption by as much, either way."}, "notes": ["HSE06's band edges were sought on its k-mesh, at points where the ground state's bands lie at or near their edges, and where its own levels pointed to a narrower gap. So a place that symmetry doesn't fix is usually taken from those bands, and is only rough.", "Coordinates of k are in the reciprocal axes of the conventional cell."], "structure": {"cell": {"a": 5.675, "c": 7.598}, "sites": [["Rb", "1a", 0, 0, 0], ["Rb", "2d", "1/3", "2/3", 0.3023], ["Na", "1b", 0, 0, 0.5], ["Be", "2d", "1/3", "2/3", 0.7412], ["H", "2d", "1/3", "2/3", 0.9304], ["H", "6i", 0.1934, 0.8066, 0.6734]], "relaxed_in": "r²SCAN", "starting_structure": "a calculated one, made by putting other elements into a structure from the Materials Project or the Crystallography Open Database and relaxing it with the learned potential PET-OMat"}, "values": {"band_gap_eV": 5.47, "gap_type": "indirect", "valence_top_at": "Γ", "conduction_bottom_at": "K", "least_direct_gap_eV": 5.83, "least_direct_gap_at": "near k = (0.31, 0.31, 0)", "band_gap_with_spin_orbit_eV": 5.47}, "ground_state": {"method": "r²SCAN", "program": "dft", "energy_above_hull_meV_per_atom": 11, "band_gap_eV": 4.87, "magnetic_order": "none"}, "notes_on_the_results": {"notes": ["Spin–orbit coupling doesn't change the gap in r²SCAN on this structure, and so is taken not to change HSE06's."]}, "run_times": {"this_property": ["HSE06 single point with band energies (14 atoms, 36 k-points, bands at 4 k-points): 13 s on 16 vCPUs (AMD EPYC).", "r²SCAN+SOC single point with band energies (14 atoms, 48 k-points, with a search for the band edges over many further k-points): 6 s on 16 vCPUs (AMD EPYC).", "Together these used 5.1 vCPU-minutes.", "Of these, the runs added for a study of the band edges with spin–orbit coupling (methods run: r²SCAN+SOC) used 96 vCPU-seconds.", "A calculation may also rest on runs that weren't added for it."]}}